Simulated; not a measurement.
{"formula": "Y5Si4", "space_group": "P2_1/c", "property": "Bader charges", "method": {"name": "r²SCAN, with Bader's analysis of the density", "program": "our DFT code", "known_error": "In our tests on over 100 crystals, our DFT code's and VASP's mean charges of an element differed by 0.01 e in the median, and by about 0.3 e at most, in perchlorates, where our DFT code's match a calculation with all the electrons."}, "notes": ["Sites are numbered by element in the order of the structure's list, and are given only where an element's atoms differ by 0.05 e or more.", "A Bader charge is not an oxidation state: in a salt it's usually smaller, and in an alloy it also counts how the atoms share the space.", "Our own script averages the atoms' charges, and gives any maximum of the density on a bond between two like atoms of a non-metal or metalloid to those atoms.", "Electrons between the atoms, as in an electride, count as an atom's unless the density has a maximum there."], "caution": "The crystal's structure or ground state is in some doubt; see the notes after the results.", "values": {"mean_charges_e": {"Y": 1.56, "Si": -1.95}, "charges_of_unlike_sites_e": {"Y1": 1.62, "Y2": 1.57, "Y3": 1.51, "Y4": 1.54, "Y5": 1.58, "Si1": -2.12, "Si2": -1.91, "Si3": -1.94, "Si4": -1.85}, "mean_basin_volumes_Å3": {"Y": 17.0, "Si": 31.7}}, "structure": {"cell": {"a": 14.674, "b": 7.678, "c": 7.536, "beta": 94.36}, "sites": [["Y", "4e", 0.1017, 0.1791, 0.4893], ["Y", "4e", 0.1181, 0.6631, 0.6392], ["Y", "4e", 0.2461, 0.0036, 0.8241], ["Y", "4e", 0.3786, 0.6782, 0.6735], ["Y", "4e", 0.3984, 0.1841, 0.5244], ["Si", "4e", 0.0438, 0.5318, 0.2883], ["Si", "4e", 0.2522, 0.1283, 0.2108], ["Si", "4e", 0.2519, 0.6088, 0.9511], ["Si", "4e", 0.4583, 0.5265, 0.3572]], "relaxed_in": "r²SCAN", "starting_structure": "a calculated one from the Materials Project"}, "ground_state": {"method": "r²SCAN", "program": "our DFT code", "energy_above_hull_meV_per_atom": 11, "magnetic_order": "ferromagnetic"}, "notes_on_the_results": {"notes": ["The remaining notes are on the crystal's structure and ground state.", "DFT often gives a metal weak moments that the real one lacks, so this one's may not be real."]}, "run_times": {"this_property": ["Our DFT code, r²SCAN single point with Bader charges (36 atoms, 120 k-points, spin-polarised): 2.8 min on 16 vCPUs (AMD EPYC)."]}}